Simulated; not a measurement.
{"formula": "K2CdCr2O8·2H2O", "space_group": "P-1", "property": "orbital make-up of the electronic states", "method": {"name": "r²SCAN, with Löwdin's projections of the states", "program": "our DFT code", "known_error": "In our tests on 61 crystals, our DFT code and VASP agreed within 0.05 eV on a centre and 1 point on a share nine times in ten, but another choice of orbitals often changes a share by 10 to 60% of itself, and typically moves a centre by 0.1 eV, or by 0.3 for an early metal's d and 0.7 for a metal's p."}, "notes": ["Our DFT code projects the states on free atoms' orbitals, made orthogonal by Löwdin's method, and our own script averages over energy, so counts and shares are approximate.", "A shell's centre is the mean energy of the middle 80% of its filled states, over all its element's atoms, and its marks are the means around their 10% and 90% points. Its count includes its share of the bonds, so a formally empty shell has one too.", "What a shell has below the lowest energy that is counted, as in the 2s bands of N, O and F, is left out, so its count can be short.", "In our tests against measurement (in arXiv:1505.05245 and arXiv:2007.11150), r²SCAN put the d states of Zn and Cd 1.6 to 3.2 eV too high.", "Energies are from the valence-band top, and states are counted down to −12 eV, or −17 for K 3p and Cd 4d. A shell may have gaps between its marks, so its centre is a mean and needn't be a level. Weight in a distant band can pull a mark far out, and the centre too.", "The shares of the highest filled and the lowest empty state are means over any states that are degenerate with them. Those within 0.3 eV can differ, since a flatter band nearby can outweigh that state.", "The rest of the states lies in shells that aren't named, such as most elements' outer s, or in no orbital, as between the atoms. Most metals' empty p shells aren't projected on, so their neighbours' counts and shares take in part of that weight.", "The remaining notes are on the crystal's structure and ground state.", "In a chromate or an alkali metal's vanadate, the gap in r²SCAN can be too wide, as four were by 15 to 23% in our tests."], "structure": {"cell": {"a": 5.906, "b": 6.417, "c": 7.573, "alpha": 109.42, "beta": 96.54, "gamma": 109.66}, "sites": [["K", "2i", 0.3532, 0.7043, 0.241], ["Cd", "1a", 0, 0, 0], ["Cr", "2i", 0.3234, 0.6531, 0.7595], ["O", "2i", 0.0681, 0.9727, 0.2895], ["O", "2i", 0.1101, 0.6805, 0.8799], ["O", "2i", 0.2395, 0.366, 0.6202], ["O", "2i", 0.355, 0.8118, 0.6314], ["O", "2i", 0.4103, 0.26, 0.0829], ["H", "2i", 0.0621, 0.1474, 0.6832], ["H", "2i", 0.1254, 0.1276, 0.4016]], "relaxed_in": "r²SCAN", "starting_structure": "a calculated one from the Open Quantum Materials Database"}, "values": {"filled_shells": {"K 3p": {"electrons_per_atom": 6.0, "centre_eV": -10.79, "lower_mark_eV": -10.8, "upper_mark_eV": -10.7}, "Cd 4d": {"electrons_per_atom": 9.9, "centre_eV": -5.88, "lower_mark_eV": -6.5, "upper_mark_eV": -3.8}, "Cr 3d": {"electrons_per_atom": 3.9, "centre_eV": -3.44, "lower_mark_eV": -4.2, "upper_mark_eV": -2.9}, "O 2p": {"electrons_per_atom": 4.8, "centre_eV": -2.18, "lower_mark_eV": -5.4, "upper_mark_eV": -0.4}, "H 1s": {"electrons_per_atom": 0.3, "centre_eV": -7.01, "lower_mark_eV": -7.5, "upper_mark_eV": -4.1}}, "shares_within_0.3_eV_of_the_valence_band_top_percent": {"O 2p": 95, "Cd 4d": 3, "the rest": 1}, "shares_within_0.3_eV_of_the_conduction_band_bottom_percent": {"Cr 3d": 53, "O 2p": 39, "H 1s": 1, "the rest": 8}, "shares_of_the_highest_filled_state_percent": {"O 2p": 95, "Cd 4d": 4, "the rest": 1}, "shares_of_the_lowest_empty_state_percent": {"Cr 3d": 52, "O 2p": 33, "H 1s": 2, "the rest": 13}}, "ground_state": {"method": "r²SCAN", "program": "our DFT code", "energy_above_hull_meV_per_atom": 0, "magnetic_order": "none"}, "notes_on_the_results": {"notes": ["The highest energy at which K 3p holds most of the states is −10.72 eV, and the next band begins 3.15 eV above that."]}, "run_times": {"this_property": ["Our DFT code, r²SCAN single point with density of states (19 atoms, 100 k-points, 880-point k-mesh for the density of states): 44 s on 16 vCPUs (AMD EPYC)."]}}